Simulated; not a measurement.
{"formula": "Cu2AlSe3", "space_group": "Cc", "property": "orbital make-up of the electronic states", "method": {"name": "r²SCAN, with Löwdin's projections of the states", "program": "our DFT code", "known_error": "In our tests on 61 crystals, our DFT code and VASP agreed within 0.05 eV on a centre and 1 point on a share nine times in ten, but another choice of orbitals often changes a share by 10 to 60% of itself, and typically moves a centre by 0.1 eV, or by 0.3 for an early metal's d and 0.7 for a metal's p."}, "notes": ["Our DFT code projects the states on free atoms' orbitals, made orthogonal by Löwdin's method, and our own script averages over energy, so counts and shares are approximate.", "A shell's centre is the mean energy of the middle 80% of its filled states, over all its element's atoms, and its marks are the means around their 10% and 90% points. Its count includes its share of the bonds, so a formally empty shell has one too.", "Energies are from the Fermi level, and states are counted down to −12 eV, or −17 for Al 3p and Se 4p. A shell may have gaps between its marks, so its centre is a mean and needn't be a level. Weight in a distant band can pull a mark far out, and the centre too.", "Densities of states are of both spins, and are converged to about 5%, except beside narrow peaks and in dips. Those at the Fermi level are averaged over about 0.1 eV, so beside a steep edge they take in its tail.", "The rest of the states lies in shells that aren't named, such as most elements' outer s, or in no orbital, as between the atoms. Most metals' empty p shells aren't projected on, so their neighbours' counts and shares take in part of that weight.", "These states are calculated without spin–orbit coupling, which would split Se 4p."], "structure": {"cell": {"a": 6.813, "b": 11.774, "c": 6.74, "beta": 109.64}, "sites": [["Cu", "4a", 0, 0.083, 0], ["Cu", "4a", 0.013, 0.2496, 0.5025], ["Al", "4a", 0.0167, 0.4145, 0.0111], ["Se", "4a", 0.382, 0.0828, 0.1287], ["Se", "4a", 0.3845, 0.2512, 0.6281], ["Se", "4a", 0.3881, 0.4155, 0.1272]], "relaxed_in": "r²SCAN", "starting_structure": "a calculated one from the Open Quantum Materials Database"}, "values": {"filled_shells": {"Cu 3d": {"electrons_per_atom": 9.7, "centre_eV": -2.12, "lower_mark_eV": -3.6, "upper_mark_eV": -0.9}, "Al 3p": {"electrons_per_atom": 1.7, "centre_eV": null, "lower_mark_eV": null, "upper_mark_eV": -1.6}, "Se 4p": {"electrons_per_atom": 4.7, "centre_eV": -3.43, "lower_mark_eV": -5.5, "upper_mark_eV": -0.7}}, "states_at_the_fermi_level_per_eV_per_atom": 0.52, "mean_states_per_eV_per_atom_in_ranges_from_the_fermi_level": {"−1.5 to 0 eV": 0.92, "−0.3 to 0 eV": 0.57, "0 to 0.3 eV": 0.46, "0 to 1.5 eV": 0.11}, "shares_at_the_fermi_level_percent": {"Se 4p": 54, "Cu 3d": 40, "Al 3p": 2, "the rest": 4}, "states_at_the_fermi_level_per_eV_per_atom_of_its_element": {"Cu 3d": 0.63, "Al 3p": 0.049, "Se 4p": 0.57}}, "ground_state": {"method": "r²SCAN", "program": "our DFT code", "energy_above_hull_meV_per_atom": 0, "magnetic_order": "none"}, "notes_on_the_results": {"notes": ["Part of Al 3p lies far down, among the s bands, which pull its lower mark down to −13.6 eV, and can pull its centre too, which comes out at −6.47 eV, so neither is given as a value.", "Within 1.5 eV of the Fermi level the density of states, per eV and atom and averaged over about 0.1 eV, is highest (1.30) at the lower end of that range. Within 1.5 eV of the Fermi level it is lowest (0.000) at +1.40 eV."]}, "run_times": {"this_property": ["Our DFT code, r²SCAN single point with density of states (12 atoms, 294 k-points, 1,584-point k-mesh for the density of states): 2.3 min on 16 vCPUs (AMD EPYC)."]}}